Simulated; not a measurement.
{"formula": "Ba2YCu3O7", "space_group": "Pmmm", "property": "relaxed structure and ground state", "method": {"name": "HSEsol", "program": "dft", "in_general": "The crystal is relaxed with density functional theory in a plane-wave PAW code, using HSEsol, a hybrid of PBEsol with a quarter of exact exchange at short range, with spin. DFT starts from a learned potential's guess (PET-MAD or PET-OMat) where that lies near the starting structure, and from the starting structure too where the guess goes far. A few collinear magnetic orders are tried wherever a moment survives, and the relaxation keeps the starting symmetry unless such an order lowers it. All this is at 0 K, for perfectly ordered crystals, without zero-point energy, spin–orbit coupling, a Hubbard U or long-range dispersion forces. Here r²SCAN relaxes each crystal first and searches its magnetic orders. HSEsol then relaxes it again on a coarser k-mesh, and its energy is corrected to the usual mesh by the change that r²SCAN shows between the two. In HSE06, where we tested it, that leaves an error of about 2 meV per atom in an insulator, and up to 20 in a metal. Where both functionals give a crystal no moments and a gap of over 0.15 eV, and r²SCAN shows that the coarser mesh displaces its structure, that is corrected in the same way.", "caveats": ["HSEsol keeps HSE06's screening length, which HSE06's authors chose partly by its agreement with 13 solids' measured band gaps."]}, "notes": ["HSEsol began from r²SCAN's result, and ran on a coarser k-mesh. Its energy is corrected to the usual mesh by the change that r²SCAN shows between the two, which in a metal leaves it uncertain by 5 to 20 meV per atom."], "structure": {"cell": {"a": 3.8, "b": 3.816, "c": 11.562}, "sites": [["Ba", "2q", 0, 0, 0.3135], ["Y", "1a", 0, 0, 0], ["Cu", "1h", 0.5, 0.5, 0.5], ["Cu", "2t", 0.5, 0.5, 0.1423], ["O", "1d", 0.5, 0, 0.5], ["O", "2r", 0, 0.5, 0.1226], ["O", "2s", 0.5, 0, 0.1219], ["O", "2t", 0.5, 0.5, 0.344]], "relaxed_in": "HSEsol", "starting_structure": "a measured one from the Crystallography Open Database", "before_relaxation": {"space_group": "Pmmm", "cell": {"a": 3.814, "b": 3.881, "c": 11.639}, "sites": [["Ba", "2q", 0, 0, 0.3173], ["Y", "1a", 0, 0, 0], ["Cu", "1h", 0.5, 0.5, 0.5], ["Cu", "2t", 0.5, 0.5, 0.1455], ["O", "1d", 0.5, 0, 0.5], ["O", "2r", 0, 0.5, 0.1225], ["O", "2s", 0.5, 0, 0.123], ["O", "2t", 0.5, 0.5, 0.3412]]}}, "values": {"volume_Å3_per_atom": 12.9, "density_g_per_cm3": 6.6, "formation_energy_eV_per_atom": -1.944, "band_gap_eV": 0.0, "magnetic_order": "ferrimagnetic", "net_spin_moment_μB_per_formula_unit": 0.12, "largest_atomic_spin_moment_μB": 0.64}, "measured": ["Measured at an unlisted temperature: a = 3.814 Å, b = 3.881 Å and c = 11.639 Å (Capponi et al., Europhysics Letters (EPL), 1987; COD 1001455). The relaxed volume is 2.7% smaller. In the measured cell, the relaxed fractional coordinates put every atom within 0.05 Å of its measured place."], "notes_on_the_results": {"notes": ["Relaxed Ba₂YCu₃O₇: space group Pmmm, 13 atoms in the primitive cell, 12.90 Å³ per atom, 6.60 g/cm³", "Neighbours: Ba has 10 O (4 at 2.72, 2 at 2.87 and 4 at 2.92 Å). Y has 8 O (4 at 2.37 and 4 at 2.38 Å) [YO₈ cube]. Cu1 has 4 O (2 at 1.80 and 2 at 1.91 Å) [CuO₄ square]. Cu2 has 5 O (2 at 1.91, 2 at 1.92 and 1 at 2.33 Å) [CuO₅ square pyramid]. O1 has 2 Cu at 1.91 Å (180° apart) and 4 Ba at 2.87 Å. O2 and O3 have 2 Cu at 1.91 to 1.92 Å (166° apart), 2 Y at 2.37 to 2.38 Å and 2 Ba at 2.92 Å. O4 has 2 Cu at 1.80 and 2.33 Å (180° apart) and 4 Ba at 2.72 Å. The shortest Y–Cu distance is 3.16 Å, Cu–Cu 3.29 Å, Ba–Cu 3.34 Å, Ba–Y 3.62 Å, Ba–Ba 3.80 Å and Y–Y 3.80 Å.", "Formation energy: −1.944 eV per atom, from bcc Ba (space group Im-3m), hcp Y (space group P6_3/mmc, ferromagnetic in the lowest state that our search found in HSEsol, unlike the real metal), fcc Cu (space group Fm-3m) and O₂ molecules.", "Magnetism: undecided, since HSEsol can't rank its best parallel and opposed orders. The results here are for the one that is ferrimagnetic, with a net moment of 0.12 μB per formula unit (μ₀M = 0.008 T). Spins are opposed in all of the Cu2–Cu2 pairs at 3.29 Å and in all at 3.80 Å. The pairs that O bridges at over 140° are Cu–O–Cu at 3.80 Å (166°), all opposed; Cu–O–Cu at 3.82 Å (166 to 180°), 2/3 opposed; and Cu–O–Cu at 4.14 Å (180°), half opposed. The moments within atomic spheres, whose radii are about 0.4 of each atom's shortest bond and so grow with it, are Cu1 0.20 and 0.16; Cu2 ±0.63; O1 −0.05 μB. r²SCAN searched the magnetic orders from 11 collinear starts, and its best with opposed spins was then relaxed in HSEsol, as were parallel spins. In HSEsol it lies 64 meV per magnetic atom below them, give or take 130 on these k-meshes, which is too little to rank them. The order that can't be ranked against this one has a net moment. In r²SCAN itself, the best order with opposed spins lies 26 meV per magnetic atom below parallel spins.", "r²SCAN had relaxed the crystal to 13.23 Å³ per atom.", "Band gap (HSEsol): none, so it is a metal."]}, "run_times": {"this_calculation": ["r²SCAN single point, 8 runs (13 atoms): from 13 s (120 k-points, light settings) to 40 s (120 k-points, spin-polarised, light settings) on 4 vCPUs, summing to 3.2 min.", "r²SCAN single point, 18 runs (spin-polarised): from 8 s (26 atoms, 64 k-points, light settings) to 1.7 min (13 atoms, 486 k-points) on 16 vCPUs, summing to 8.0 min.", "r²SCAN relaxation, 3 runs (5 steps): from 21 s (13 atoms, 486 k-points) to 38 s (13 atoms, 240 k-points, spin-polarised) on 16 vCPUs, summing to 80 s.", "r²SCAN+U single point, 10 runs: from 13 s (13 atoms, 120 k-points, spin-polarised, light settings) to 34 s (26 atoms, 25 k-points, spin-polarised, light settings) on 4 vCPUs, summing to 4.1 min.", "r²SCAN+U single point, 16 runs (spin-polarised): from 9 s (26 atoms, 60 k-points, light settings) to 44 s (26 atoms, 243 k-points) on 16 vCPUs, summing to 5.0 min.", "r²SCAN+U search for the lowest filling of the orbitals, 2 runs (spin-polarised, light settings): 15 s (26 atoms, 9 k-points) and 2.6 min (13 atoms, 18 k-points) on 4 vCPUs (Intel Xeon).", "HSEsol single point, 4 runs (26 atoms, 64 k-points, spin-polarised): 9.1 to 18 min each on 32 vCPUs (AMD EPYC), summing to 55 min.", "HSEsol single point, 2 runs (13 atoms, 128 k-points): 77 to 81 s each on 16 vCPUs (AMD EPYC).", "PBEsol+U single point (26 atoms, 9 k-points, spin-polarised): 26 s on 4 vCPUs (Intel Xeon).", "PBEsol+U search for the lowest filling of the orbitals, 2 runs (26 atoms, 9 k-points, spin-polarised, light settings): 58 s to 2.7 min each on 4 vCPUs (Intel Xeon).", "PBEsol+U single point, 3 runs (26 atoms, 9 k-points, spin-polarised): 26 to 30 s each on 4 vCPUs (Intel Xeon), summing to 85 s.", "HSEsol relaxation, unfinished, 2 runs (26 atoms, 64 k-points, spin-polarised): 10 h each on 32 vCPUs (AMD EPYC).", "HSEsol relaxation, 2 runs (26 atoms, 64 k-points, spin-polarised): 8.2 h (6 steps) and 9.0 h (7 steps) on 32 vCPUs (AMD EPYC).", "Together these used 1226 vCPU-hours."]}}